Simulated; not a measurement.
{"formula": "Ba3Bi2F", "space_group": "Cmcm", "property": "orbital make-up of the electronic states", "method": {"name": "r²SCAN+rVV10, with Löwdin's projections of the states", "program": "our DFT code", "known_error": "In our tests on 61 crystals, our DFT code and VASP agreed within 0.05 eV on a centre and 1 point on a share nine times in ten, but another choice of orbitals often changes a share by 10 to 60% of itself, and typically moves a centre by 0.1 eV, or by 0.3 for an early metal's d and 0.7 for a metal's p."}, "notes": ["Our DFT code projects the states on free atoms' orbitals, made orthogonal by Löwdin's method, and our own script averages over energy, so counts and shares are approximate.", "A shell's centre is the mean energy of the middle 80% of its filled states, over all its element's atoms, and its marks are the means around their 10% and 90% points. Its count includes its share of the bonds, so a formally empty shell has one too.", "What a shell has below the lowest energy that is counted, as in the 2s bands of N, O and F, is left out, so its count can be short.", "Energies are from the Fermi level, and states are counted down to −12 eV, or −17 for Ba 5p and Bi 6s. A shell may have gaps between its marks, so its centre is a mean and needn't be a level. Weight in a distant band can pull a mark far out, and the centre too.", "Densities of states are of both spins, and are converged to about 5%, except beside narrow peaks and in dips. Those at the Fermi level are averaged over about 0.1 eV, so beside a steep edge they take in its tail.", "The rest of the states lies in shells that aren't named, such as most elements' outer s, or in no orbital, as between the atoms. Most metals' empty p shells aren't projected on, so their neighbours' counts and shares take in part of that weight.", "The empty d shell of Ba is projected on for the shares, and not for the counts.", "The d shell of Ba is wide enough to take in part of the neighbours' states, so its weight at the Fermi level can be too high.", "These states are calculated without spin–orbit coupling, which would split Ba 5p and Bi 6p."], "values": {"filled_shells": {"Ba 5p": {"electrons_per_atom": 6.0, "centre_eV": -13.75, "lower_mark_eV": -14.2, "upper_mark_eV": -13.3}, "Bi 6s": {"electrons_per_atom": 1.9, "centre_eV": -9.76, "lower_mark_eV": -10.5, "upper_mark_eV": -9.5}, "Bi 6p": {"electrons_per_atom": 4.6, "centre_eV": -1.2, "lower_mark_eV": -2.2, "upper_mark_eV": -0.4}, "F 2p": {"electrons_per_atom": 5.7, "centre_eV": -6.39, "lower_mark_eV": -6.5, "upper_mark_eV": -6.3}}, "states_at_the_fermi_level_per_eV_per_atom": 0.24, "mean_states_per_eV_per_atom_in_ranges_from_the_fermi_level": {"−1.5 to 0 eV": 0.81, "−0.3 to 0 eV": 0.31, "0 to 0.3 eV": 0.17, "0 to 1.5 eV": 0.12}, "shares_at_the_fermi_level_percent": {"Bi 6p": 73, "Ba 5d": 22, "Bi 6s": 1, "the rest": 4}, "states_at_the_fermi_level_per_eV_per_atom_of_its_element": {"Ba 5d": 0.11, "Bi 6s": 0.007, "Bi 6p": 0.53, "F 2p": 0.005}}, "structure": {"cell": {"a": 4.648, "b": 24.602, "c": 7.472}, "sites": [["Ba", "4c", 0, 0.2127, 0.25], ["Ba", "8f", 0, 0.4128, 0.0153], ["Bi", "4c", 0, 0.0079, 0.25], ["Bi", "4c", 0, 0.8225, 0.25], ["F", "4c", 0, 0.6548, 0.25]], "relaxed_in": "r²SCAN+rVV10", "starting_structure": "a calculated one from the Alexandria database"}, "ground_state": {"method": "r²SCAN+rVV10", "program": "our DFT code", "energy_above_hull_meV_per_atom": 45, "magnetic_order": "none"}, "notes_on_the_results": {"notes": ["Within 1.5 eV of the Fermi level the density of states, per eV and atom and averaged over about 0.1 eV, is highest (1.17) at −0.80 eV. It stays above half of that from −1.98 to −0.43 eV, which reaches beyond those 1.5 eV. Within 1.5 eV of the Fermi level it is lowest (0.059) at +0.65 eV."]}, "run_times": {"this_property": ["Our DFT code, r²SCAN+rVV10 single point with density of states, 2 runs (12 atoms, 320 k-points, 2,025-point k-mesh for the density of states): 87 s to 1.7 min each on 16 vCPUs (AMD EPYC).", "Of these, the runs added for the analysis of the shells (methods run: r²SCAN+rVV10) used 27 vCPU-minutes.", "Of these, the runs added for the analysis of the Fermi level (methods run: r²SCAN+rVV10) used 23 vCPU-minutes.", "A calculation may also rest on runs that weren't added for it."]}}